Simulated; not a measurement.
{"formula": "Cu2SiO3", "space_group": "Cmc2_1", "property": "Seebeck coefficient against doping and temperature", "of": {"carriers": "holes"}, "method": {"name": "Boltzmann equation at a constant relaxation time, on r²SCAN's bands with spin–orbit coupling", "program": "The DFT code and BoltzTraP2 26.3.1", "known_error": "In our only tests with gaps over 1 eV in r²SCAN, on three oxides and TiCoSb, whose gaps reach 2.2 eV, it fell short of all 14 measured coefficients, typically by a third."}, "notes": ["BoltzTraP2 interpolated the bands from 205 k-points that symmetry leaves distinct, and misses further points near the edges by about 1 meV.", "Each mass is that of one parabolic band with as many holes and the same conductivity or Seebeck coefficient.", "The values without an axis are for grains of all orientations side by side.", "While one sign of carrier conducts, the coefficient depends on how the relaxation time changes with energy, and not on its length. The second set of values has scattering in proportion to the density of states, which in doped crystals missed measurements by more, nearly always falling short, and sometimes had the wrong sign.", "Doping only moves the Fermi level in the static crystal's bands, which is crude at 10²¹ per cm³. Phonon drag and polarons are left out, and whether the crystal can be so doped or so heated isn't calculated.", "The remaining notes are on the crystal's structure and ground state.", "r²SCAN binds monovalent Cu in oxides too weakly against divalent Cu and the metal, by about 0.1 eV for each Cu atom in our test against measurement. So it makes Cu₂O unstable against CuO and Cu, though the real one is stable.", "r²SCAN puts Cu's and Ag's filled d levels too high, so such a compound's gap is typically 0.8 to 1.5 eV too narrow, and can close."], "caution": "Some of these results are doubtful; see the notes after them.", "values": {"net_doping_per_cm3": [1e+18, 1e+19, 1e+20, 1e+21], "seebeck_coefficient_microvolt_per_K": {"300 K": [636, 439, 251, 122], "600 K": [774, 576, 381, 206], "900 K": [840, 643, 446, 256]}, "seebeck_coefficient_with_scattering_by_density_of_states_microvolt_per_K": {"300 K": [556, 358, 168, 25], "600 K": [668, 470, 274, 107], "900 K": [741, 552, 355, 177]}, "seebeck_coefficient_by_axis_microvolt_per_K": {"a": {"300 K": [634, 437, 248, 110], "600 K": [752, 553, 357, 177], "900 K": [802, 606, 408, 216]}, "b": {"300 K": [709, 512, 330, 191], "600 K": [847, 649, 451, 256], "900 K": [881, 683, 485, 286]}, "c": {"300 K": [618, 421, 230, 85], "600 K": [735, 537, 342, 168], "900 K": [812, 614, 417, 233]}}, "conductivity_over_relaxation_time_1e18_per_ohm_m_s": {"300 K": [0.013, 0.13, 1.3, 11], "600 K": [0.01, 0.1, 1.0, 9.1], "900 K": [0.0085, 0.085, 0.84, 8.0]}, "conductivity_over_relaxation_time_by_axis_1e18_per_ohm_m_s": {"a": {"300 K": [0.0065, 0.065, 0.64, 5.1], "600 K": [0.0045, 0.045, 0.44, 3.8], "900 K": [0.0033, 0.033, 0.32, 2.9]}, "b": {"300 K": [0.0067, 0.067, 0.7, 9.8], "600 K": [0.01, 0.1, 1.0, 11], "900 K": [0.011, 0.11, 1.1, 11]}, "c": {"300 K": [0.027, 0.27, 2.6, 17], "600 K": [0.016, 0.16, 1.5, 12], "900 K": [0.011, 0.11, 1.1, 9.9]}}, "undoped_seebeck_coefficient_microvolt_per_K": {"900 K": -565}, "undoped_seebeck_coefficient_with_scattering_by_density_of_states_microvolt_per_K": {"900 K": -915}, "undoped_seebeck_coefficient_by_axis_microvolt_per_K": {"a": {"900 K": -872}, "b": {"900 K": -458}, "c": {"900 K": -186}}, "undoped_conductivity_over_relaxation_time_1e18_per_ohm_m_s": {"900 K": 0.00041}, "undoped_conductivity_over_relaxation_time_by_axis_1e18_per_ohm_m_s": {"a": {"900 K": 0.0005}, "b": {"900 K": 0.00043}, "c": {"900 K": 0.00029}}, "undoped_carriers_of_each_sign_per_cm3": {"900 K": 9600000000000000.0}, "fermi_level_below_the_valence_band_top_eV": {"300 K": [-0.12, -0.06, 0.0, 0.1], "600 K": [-0.32, -0.2, -0.08, 0.05], "900 K": [-0.55, -0.37, -0.19, 0.0]}, "conductivity_mass_in_electron_masses": {"300 K": [2.1, 2.1, 2.2, 2.7], "600 K": [2.8, 2.8, 2.8, 3.1], "900 K": [3.3, 3.3, 3.3, 3.5]}, "seebeck_mass_in_electron_masses": {"300 K": [3.0, 3.0, 3.2, 4.6], "600 K": [4.4, 4.4, 4.5, 5.0], "900 K": [4.9, 4.9, 4.9, 5.1]}, "highest_power_factor_over_relaxation_time_1e10_W_per_m_K2_s": {"300 K": 16, "600 K": 38, "900 K": 52}, "doping_at_that_power_factor_per_cm3": {"300 K": 1e+21, "600 K": 1e+21, "900 K": 1e+21}, "seebeck_coefficient_at_that_power_factor_microvolt_per_K": {"300 K": 122, "600 K": 206, "900 K": 256}, "gap_of_these_bands_eV": 1.63}, "structure": {"cell": {"a": 10.842, "b": 5.227, "c": 5.051}, "sites": [["Cu", "8b", 0.2375, 0.0981, 0], ["Si", "4a", 0, 0.33, 0.5555], ["O", "4a", 0, 0.4152, 0.8668], ["O", "8b", 0.126, 0.1753, 0.4935]], "relaxed_in": "r²SCAN", "starting_structure": "a calculated one from the Open Quantum Materials Database"}, "ground_state": {"method": "r²SCAN", "program": "dft", "energy_above_hull_meV_per_atom": 149, "magnetic_order": "none"}, "notes_on_the_results": {"notes": ["The bands have a gap of 1.63 eV, against a gap of 1.64 eV without spin–orbit coupling.", "Within 0.3 eV of their top, the valence bands have maxima at the zone-boundary point k = (1, 0, 0) (one valley), at the zone-boundary point k = (0, 0, 0.5) (one valley, shared by 2 bands, 0.09 eV lower), at the zone-boundary point k = (1, 0, 0) (one valley, 0.23 eV lower) and at Γ (one valley, 0.27 eV lower). Here k is in the reciprocal axes of the conventional cell. Valleys with a barrier of under 15 meV between them count as one.", "The undoped values hang on the gap, and the coefficient above all on the assumption that electrons and holes have the same relaxation time. At 900 K they hold only for a perfect crystal, since a real one's defects can outnumber so few carriers. At 900 K the coefficient can be tens of μV/K off, since the sums count no state over 18 kT from the Fermi level. At 300 and 600 K the gap is too wide for the sums to give them.", "The highest power factor is sought among the dopings of 10¹⁷ to 10²¹ per cm³ that give the coefficient the carriers' own sign, and leave the Fermi level within 0.5 eV of the gap. At 300, 600 and 900 K it is still rising at one of those limits.", "The remaining notes are on the crystal's structure and ground state.", "The crystal's relaxation moved far from the starting structure."]}, "run_times": {"this_property": ["r²SCAN+SOC single point with band energies, 3 runs (12 atoms, 96 k-points): from 17 s (bands at 58 k-points) to 32 s (bands at 156 k-points) on 16 vCPUs, summing to 67 s.", "BoltzTraP2, band interpolation and Boltzmann transport (12 atoms, 20 bands, 205 irreducible k-points): 8 s on 4 vCPUs (Intel Xeon).", "BoltzTraP2, band interpolation and search for valleys (12 atoms, 20 bands, 205 irreducible k-points): 3 s on 4 vCPUs (Intel Xeon).", "Together these used 19 vCPU-minutes."]}}